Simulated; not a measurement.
{"formula": "Au2GaBr6", "space_group": "C2/c", "property": "Bader charges", "method": {"name": "r²SCAN+rVV10, with Bader's analysis of the density", "program": "our DFT code", "known_error": "In our tests on over 100 crystals, our DFT code's and VASP's mean charges of an element differed by 0.01 e in the median, and by about 0.3 e at most, in perchlorates, where our DFT code's match a calculation with all the electrons."}, "notes": ["Sites are numbered by element in the order of the structure's list, and are given only where an element's atoms differ by 0.05 e or more.", "A Bader charge is not an oxidation state: in a salt it's usually smaller, and in an alloy it also counts how the atoms share the space.", "Our own script averages the atoms' charges, and gives any maximum of the density on a bond between two like atoms of a non-metal or metalloid to those atoms.", "Electrons between the atoms, as in an electride, count as an atom's unless the density has a maximum there.", "The values leave out spin–orbit coupling."], "caution": "The crystal's structure or ground state is in some doubt; see the notes after the results.", "structure": {"cell": {"a": 14.722, "b": 11.54, "c": 10.008, "beta": 130.72}, "sites": [["Au", "8f", 0.1187, 0.2552, 0.4975], ["Ga", "4e", 0, 0.8727, 0.25], ["Br", "8f", 0.1211, 0.2684, 0.7481], ["Br", "8f", 0.1297, 0.2694, 0.262], ["Br", "8f", 0.1313, 0.0233, 1.0045]], "relaxed_in": "r²SCAN+rVV10", "starting_structure": "a calculated one from the Alexandria database"}, "values": {"mean_charges_e": {"Au": 0.37, "Ga": 1.39, "Br": -0.35}, "charges_of_unlike_sites_e": {"Br1": -0.36, "Br2": -0.23, "Br3": -0.47}, "mean_basin_volumes_Å3": {"Au": 25.5, "Ga": 13.2, "Br": 35.4}}, "ground_state": {"method": "r²SCAN+rVV10", "program": "our DFT code", "energy_above_hull_meV_per_atom": 93, "magnetic_order": "none"}, "notes_on_the_results": {"notes": ["The basins leave out 14% of the cell, where the density is under 0.001 electrons per bohr³.", "The remaining notes are on the crystal's structure and ground state.", "In our runs, under 1% of the halogen-rich crystals that began from a measured structure were metals without moments. So the real crystal may distort, split its valences or take moments, and have a gap, though HSE06 seldom opened one in such a metal's own structure."]}, "run_times": {"this_property": ["Our DFT code, r²SCAN+rVV10 single point with Bader charges (18 atoms, 144 k-points): 55 s on 16 vCPUs (Intel Xeon)."]}}